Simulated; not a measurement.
{"formula": "Mg5In2Sn2", "space_group": "C2/m", "property": "electric field gradients and quadrupole couplings", "method": {"name": "r²SCAN", "program": "dft", "known_error": "In our tests on 74 crystals, 83 quadrupole couplings of various elements lay typically 10% from the measured ones, and within 25% four times in five, though small ones can be far off."}, "notes": ["The gradients are for atoms at rest. Vzz is the tensor's principal value of largest size. A coupling is the size of eQVzz/h, for the isotope's tabulated quadrupole moment Q (Stone, IAEA, INDC(NDS)-0833, 2021). A site's number counts its element's sites in the structure's order.", "Spin–orbit coupling is left out, which can move the gradients at and beside In and Sn. In our tests it moved some heavy elements' by next to nothing, and Bi's in Bi₂Se₃ by over half."], "caution": "Some of these results are doubtful; see the notes after them.", "structure": {"cell": {"a": 15.712, "b": 4.479, "c": 6.257, "beta": 100.1}, "sites": [["Mg", "2a", 0, 0, 0], ["Mg", "4i", 0.1988, 0, 0.1132], ["Mg", "4i", 0.4092, 0, 0.6633], ["In", "4i", 0.1932, 0, 0.5982], ["Sn", "4i", 0.3985, 0, 0.1674]], "relaxed_in": "r²SCAN", "starting_structure": "a calculated one from the Alexandria database"}, "values": {"sites": {"Mg1": {"Vzz_1e21_V_per_m2": 1.08, "asymmetry": 0.09, "isotope": "25Mg", "quadrupole_coupling_size_MHz": 5.21, "highest_NQR_line_MHz": 1.56}, "Mg2": {"Vzz_1e21_V_per_m2": -0.27, "asymmetry": 0.02, "isotope": "25Mg", "quadrupole_coupling_size_MHz": 1.3, "highest_NQR_line_MHz": 0.39}, "Mg3": {"Vzz_1e21_V_per_m2": -0.54, "asymmetry": 0.48, "isotope": "25Mg", "quadrupole_coupling_size_MHz": 2.62, "highest_NQR_line_MHz": 0.755}, "In": {"Vzz_1e21_V_per_m2": -6.85, "asymmetry": 0.58, "Vzz_axis": "at 39° to its shortest bond (to Mg)", "isotope": "115In", "quadrupole_coupling_size_MHz": 128, "highest_NQR_line_MHz": 20.7}, "Sn": {"Vzz_1e21_V_per_m2": -5.06, "asymmetry": 0.66}}}, "ground_state": {"method": "r²SCAN", "program": "dft", "energy_above_hull_meV_per_atom": 114, "magnetic_order": "none"}, "notes_on_the_results": {"notes": ["By Löwdin's projections, In's p orbital along the axis of Vzz holds 1.18 electrons, and the two across it 0.77 each on average. These counts move charge from anions to cations, so they compare only between sites with like neighbours, and to about 0.03 electron. In our tests such counts followed large changes of a gradient, but not always those of about 10%.", "At Mg1, Mg2, Mg3 and Sn, a coarser mesh of k-points may change the gradient by up to a quarter, or by 0.04 × 10²¹ V/m² where it is small."]}, "run_times": {"this_property": ["r²SCAN single point with electric field gradients, 2 runs (9 atoms): 14 s (864 k-points) and 25 s (1,920 k-points) on 16 vCPUs (AMD EPYC).", "r²SCAN single point (9 atoms, 480 k-points): 14 s on 16 vCPUs (AMD EPYC).", "Together these used 14 vCPU-minutes."]}}